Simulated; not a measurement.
{"formula": "Mg5NiAg4", "space_group": "P4/mmm", "property": "orbital make-up of the electronic states", "method": {"name": "r²SCAN, with Löwdin's projections of the states", "program": "our DFT code", "known_error": "In our tests on 61 crystals, our DFT code and VASP agreed within 0.05 eV on a centre and 1 point on a share nine times in ten, but another choice of orbitals often changes a share by 10 to 60% of itself, and typically moves a centre by 0.1 eV, or by 0.3 for an early metal's d and 0.7 for a metal's p."}, "notes": ["Our DFT code projects the states on free atoms' orbitals, made orthogonal by Löwdin's method, and our own script averages over energy, so counts and shares are approximate.", "A shell's centre is the mean energy of the middle 80% of its filled states, over all its element's atoms, and its marks are the means around their 10% and 90% points. Its count includes its share of the bonds, so a formally empty shell has one too.", "Energies are from the Fermi level, and states are counted down to −12 eV. A shell may have gaps between its marks, so its centre is a mean and needn't be a level. Weight in a distant band can pull a mark far out, and the centre too.", "Densities of states are of both spins, and are converged to about 5%, except beside narrow peaks and in dips. Those at the Fermi level are averaged over about 0.1 eV, so beside a steep edge they take in its tail."], "caution": "Some of these results are doubtful; see the notes after them.", "values": {"filled_shells": {"Ni 3d": {"electrons_per_atom": 9.1, "centre_eV": -1.43, "lower_mark_eV": -2.2, "upper_mark_eV": -0.8}, "Ag 4d": {"electrons_per_atom": 9.9, "centre_eV": -5.4, "lower_mark_eV": -6.1, "upper_mark_eV": -4.7}}, "states_at_the_fermi_level_per_eV_per_atom": 0.35, "mean_states_per_eV_per_atom_in_ranges_from_the_fermi_level": {"−1.5 to 0 eV": 0.63, "−0.3 to 0 eV": 0.39, "0 to 0.3 eV": 0.32, "0 to 1.5 eV": 0.27}, "shares_at_the_fermi_level_percent": {"Ni 3d": 21, "Ag 4d": 3, "the rest": 76}, "states_at_the_fermi_level_per_eV_per_atom_of_its_element": {"Ni 3d": 0.73, "Ag 4d": 0.028}}, "structure": {"cell": {"a": 3.197, "c": 16.785}, "sites": [["Mg", "1a", 0, 0, 0], ["Mg", "2g", 0, 0, 0.2073], ["Mg", "2g", 0, 0, 0.4147], ["Ni", "1d", 0.5, 0.5, 0.5], ["Ag", "2h", 0.5, 0.5, 0.1031], ["Ag", "2h", 0.5, 0.5, 0.3122]], "relaxed_in": "r²SCAN", "starting_structure": "a calculated one from the Alexandria database"}, "ground_state": {"method": "r²SCAN", "program": "our DFT code", "energy_above_hull_meV_per_atom": 24, "magnetic_order": "none"}, "notes_on_the_results": {"notes": ["Within 1.5 eV of the Fermi level the density of states, per eV and atom and averaged over about 0.1 eV, is highest (1.38) at −1.20 eV. It stays above half of that from −1.93 to −0.98 eV, which reaches beyond those 1.5 eV. Within 1.5 eV of the Fermi level it is lowest (0.24) at +1.30 eV.", "The rest of the states lies in shells that aren't named, such as most elements' outer s, or in no orbital, as between the atoms. At the Fermi level it is so large that the named shells are a poor description. Most metals' empty p shells aren't projected on, so their neighbours' counts and shares take in part of that weight."]}, "run_times": {"this_property": ["Our DFT code, r²SCAN single point with density of states (10 atoms, 363 k-points, 1,764-point k-mesh for the density of states): 15 s on 16 vCPUs (AMD EPYC)."]}}